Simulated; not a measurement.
{"molecule": "Zn(tBu)", "what": "The cross section and rate for the ionisation of (tert-butyl)zinc by electrons, with its polarisability, in the gas", "formula": "C4H9Zn", "ligands": {"tBu": "tert-butyl"}, "about": "Each species is calculated as one molecule in vacuum, in its lowest form found. Molecules are chosen to fill series, and some have never been made.", "series": ["The ions of M(tBu), in the gas", "The ions of ZnX, in the gas"], "method": {"structure": "The lowest form found of the neutral, a doublet, from starts that the learned potential OrbMol-v2 proposed. It was relaxed in ωB97X-D3(BJ), in PySCF.", "cross_section": "The binary-encounter-Bethe (BEB) model of Kim and Rudd (Phys. Rev. A 50, 3954), a formula with no fitted constant, on the binding and kinetic energies of Hartree–Fock orbitals from PySCF 2.15.1. Those are in def2-TZVP. The level with the largest share (96%) of the orbital that ωB97X-D3(BJ)'s ion lacks is moved to ωB97M-V's vertical ionisation energy, as is any that lies above that, and the others keep Hartree–Fock's energies, which are often too deep. The rates depend strongly on those levels, so they're rougher than the peak. It's the total over all the ions that a collision gives, but leaves out excitation followed by autoionisation. Orbitals of like energies are listed together. Atoms beyond Ne have that basis uncontracted, and SBKJC core potentials, after Huo and Kim (Chem. Phys. Lett. 319, 576). Ionisation from those cores is left out.", "on_G₀W₀'s_levels": "The same sum, on ωB97X-D3(BJ)'s orbitals in that basis, with their binding energies from PySCF's G₀W₀ (density-fitted, by analytic continuation), and with no level moved. Each estimates a band of the photoelectron spectrum, without spin–orbit coupling, though beyond about 20 eV a real band often breaks up into satellites. Levels that DFT puts deeper than 40 eV only keep DFT's energies, and are marked so. A level's make-up is Löwdin's, in the free atoms' orbitals. Each spin has levels of its own, which only roughly stand for the ion's multiplets.", "dipole_and_polarisability": "ωB97M-V without its VV10 term, in PySCF, with all electrons in x2c-TZVPPall and diffuse functions. The polarisability is the electronic part alone, from the dipole in small static fields."}, "checks_against_measurements": ["On 13 measured peak cross sections of main-group molecules (etchants, CO2 and halides of Si, Ga, Ge and Sn), BEB on Hartree–Fock's levels is off by a mean of 1.54 Å² (20.6%), and it misses the limits that were set beforehand (20% in values, 50% in their differences, and 85% of those with the right sign). Its mean signed error is -9.8%, and its largest is 3.71 Å². Its differences between related molecules are 38% off, and 10 of the 11 that are clearly not zero have the right sign. On those 13, BEB on G₀W₀'s levels is off by 22.7%, and misses the limits too. On 7 more (alcohols, oxides of nitrogen and C2H2), which are too few to judge, the two are off by 12.5% and 20.6%, or 16.1% and 19.5% with a rough value for SiMe4.", "The rates, and the cross sections away from the peak, aren't checked.", "On 240 measured photoelectron bands up to 20 eV, of 50 small closed-shell molecules with no metal (matched in order), G₀W₀ is off by a mean of 0.24 eV (1.6%) and at most 1.0 eV, which passes the limit of 3% that was set beforehand. On 58 measured first bands of closed shells, many with heavy atoms, G₀W₀ is off by a mean of 0.15 eV (1.3%) and at most 0.5 eV, which passes the limit of 3% that was set beforehand. Radicals' aren't checked.", "On 16 measured polarisabilities (of hydrides, halides, three metallocenes and OsO4), ωB97M-V is off by a mean of 0.31 Å³ (3.6%), which passes the limit of 6% that was set beforehand, as do its trends. It had no case like this one, so this counts as unchecked."], "vertical_ionisation_energy_eV": {"ωB97M-V": 6.72, "PBE0-D3(BJ)": 6.71, "r²SCAN-D4": 6.8, "B2GP-PLYP-D3(BJ)": 6.66, "CCSD(T)": 6.72}, "Hartree–Fock_orbitals_[binding_eV,kinetic_eV,electrons]": [[7.1, 19.6, 1, "moved to the ionisation energy"], [8.4, 23.5, 1], [10.3, 30.3, 1], [12.7, 34.8, 4], [13.9, 28.2, 2], [14.4, 27.2, 4], [16.1, 26.3, 5], [16.9, 27.9, 1], [19.3, 65.1, 1], [19.9, 98.1, 1], [20.9, 266.7, 1], [21.0, 301.0, 8], [21.3, 228.8, 1], [25.2, 35.1, 4], [29.1, 35.1, 2], [105.6, 151.1, 6], [157.9, 79.2, 2], [305.3, 435.9, 8]], "BEB_cross_section_Å²": {"8 eV": 0.299, "10 eV": 0.937, "12 eV": 1.63, "15 eV": 2.93, "20 eV": 5.88, "30 eV": 10.1, "50 eV": 13.6, "70 eV": 14.2, "100 eV": 13.8, "200 eV": 11.0, "500 eV": 6.7, "1000 eV": 4.17}, "its_peak": {"eV": 72, "Å²": 14.2}, "BEB_rate_coefficient_for_Maxwellian_electrons_m³_per_s": {"kT = 2 eV": {"value": 1.1e-15, "with_the_methods'_highest_and_lowest_ionisation_energies": [1e-15, 1.1e-15]}, "kT = 3 eV": {"value": 5.3e-15, "with_the_methods'_highest_and_lowest_ionisation_energies": [5.2e-15, 5.4e-15]}, "kT = 5 eV": {"value": 2.5e-14, "with_the_methods'_highest_and_lowest_ionisation_energies": [2.5e-14, 2.5e-14]}, "kT = 10 eV": {"value": 1.1e-13, "with_the_methods'_highest_and_lowest_ionisation_energies": [1.1e-13, 1.1e-13]}}, "on_G₀W₀'s_levels": {"G₀W₀_levels_[binding_eV,kinetic_eV,electrons,make-up]": [[6.8, 27.1, 1, "46% Zn 4s, 31% C 2p"], [8.8, 25.1, 1, "49% Zn 4s, 34% C 2p"], [9.8, 29.2, 1, "45% Zn 4s, 37% C 2p"], [11.9, 36.3, 4, "75% C 2p, 22% H 1s"], [13.2, 29.0, 2, "56% C 2p, 42% H 1s"], [13.6, 30.4, 4, "60% C 2p, 37% H 1s"], [15.0, 41.0, 4, "64% C 2p, 26% H 1s"], [15.2, 90.3, 1, "50% C 2p, 23% Zn 3d"], [15.4, 116.0, 1, "45% C 2p, 32% Zn 3d"], [16.0, 216.4, 1, "69% Zn 3d, 22% C 2p"], [16.1, 188.4, 1, "60% Zn 3d, 29% C 2p"], [16.2, 294.4, 8, "97% Zn 3d"], [17.9, 49.8, 2, "38% C 2p, 29% C 2s"], [22.2, 35.7, 4, "48% C 2s, 33% H 1s"], [25.1, 35.6, 2, "66% C 2s, 20% H 1s"], [89.7, 150.5, 6, "100% Zn 3p", "DFT's"], [137.0, 78.8, 2, "100% Zn 3s", "DFT's"], [279.4, 435.5, 8, "99% C 1s", "DFT's"]], "BEB_cross_section_Å²": {"8 eV": 0.222, "10 eV": 0.725, "12 eV": 1.4, "15 eV": 3.0, "20 eV": 6.3, "30 eV": 10.9, "50 eV": 14.6, "70 eV": 15.3, "100 eV": 14.9, "200 eV": 12.2, "500 eV": 7.48, "1000 eV": 4.67}, "its_peak": {"eV": 74, "Å²": 15.3}, "BEB_rate_coefficient_for_Maxwellian_electrons_m³_per_s": {"kT = 2 eV": 9.1e-16, "kT = 3 eV": 5e-15, "kT = 5 eV": 2.5e-14, "kT = 10 eV": 1.2e-13}, "agreement": "Its first level, at 6.81 eV, is 1% above ωB97M-V's vertical ionisation energy. Its peak is 8% above that on Hartree–Fock's levels, and its rate at kT = 3 eV is 6% below theirs."}, "in_ωB97M-V": {"dipole_moment_D": 0.66, "mean_polarisability_Å³": 14.8}, "atoms_in_ωB97X-D3(BJ)_Å": "Zn 0.000 0.000 0.000; C -2.021 0.394 -2.113; C -1.044 1.264 -1.326; C -1.778 2.305 -0.484; C -0.013 1.916 -2.244; H -2.597 1.016 -2.828; H -1.504 -0.382 -2.701; H -2.751 -0.108 -1.457; H -2.503 1.843 0.207; H -1.084 2.919 0.114; H -2.346 2.997 -1.138; H 0.718 2.522 -1.683; H 0.546 1.171 -2.835; H -0.515 2.594 -2.964", "run_times": ["ωB97X-D3(BJ) relaxations of a neutral species, with its vibrations, and its single points in four functionals and with spin–orbit coupling, and its ions at that structure, its Hartree–Fock orbitals and its dipole in small fields, in PySCF (14 atoms): 616 s on 4 vCPUs (AMD EPYC).", "ωB97X-D3(BJ) single points of a neutral and its cation, with the neutral's Hartree–Fock orbitals and G0W0 levels, in PySCF (14 atoms): 88 s on 4 vCPUs (AMD EPYC)."]}